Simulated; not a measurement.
{"material": "amorphous Cu₅₇Ta₃₇Zr₆", "nominal_atomic_percent": {"Cu": 57.0, "Ta": 37.0, "Zr": 6.0}, "how_its_cells_were_made": "The learned potential PET-MAD-S 1.6 cooled 6 melts of about 100 atoms (starting temperature 2100 to 2500 K) at 16 to 20 K/ps, with its pressure corrected to DFT's, to 45% of their starting temperature, and then to 300 K in a few ps. VASP, in r²SCAN at one k-point, without spin, then relaxed each glass's atoms and volume at 0 K. So fast a quench leaves more disorder than a real glass has, and the composition may really crystallise or unmix.", "caution": "Some of these results are doubtful; see the notes after them.", "cell": "Number 4 of 6. One cell's values scatter about the glass's.", "atoms_in_the_cell": {"Cu": 57, "Ta": 37, "Zr": 6}, "structure": {"method": "A learned potential's quench, relaxed in r²SCAN by VASP.", "cubic_cell_side_angstrom": 11.428, "positions_angstrom": {"Cu": [[4.99, 6.07, 7.89], [7.54, 8.17, 4.58], [9.64, 10.3, 10.52], [10.99, 6.52, 10.09], [6.6, 7.29, 9.37], [7.26, 5.76, 4.68], [4.5, 5.92, 0.78], [3.39, 4.18, 9.02], [7.68, 5.57, 1.89], [1.16, 9.53, 7.53], [5.92, 3.82, 0.85], [6.8, 7.06, 0.23], [9.16, 6.21, 6.19], [6.3, 3.7, 5.33], [5.07, 0.22, 8.07], [3.76, 2.91, 11.2], [8.9, 7.98, 10.67], [0.89, 4.9, 8.83], [0.11, 9.93, 5.42], [8.79, 0.22, 0.93], [8.22, 2.58, 0.25], [7.62, 3.49, 2.82], [2.03, 0.79, 10.82], [9.71, 9.52, 1.49], [11.37, 8.51, 11.41], [8.9, 7.01, 8.47], [11.33, 6.95, 7.65], [0.08, 10.91, 0.88], [0.84, 1.18, 2.32], [10.8, 4.12, 10.64], [8.39, 7.84, 2.25], [2.08, 7.24, 0.19], [5.9, 9.63, 9.1], [9.83, 6.59, 0.91], [5.45, 5.22, 10.11], [3.01, 10.38, 9.1], [11.15, 2.59, 7.9], [4.94, 3.64, 7.42], [5.46, 5.07, 3.09], [4.67, 1.71, 6.09], [3.51, 1.7, 8.96], [2.25, 4.86, 11.04], [1.45, 2.82, 9.75], [10.59, 8.81, 8.88], [0.58, 10.46, 9.89], [1.12, 3.0, 0.8], [9.83, 4.02, 1.48], [8.21, 9.4, 8.66], [10.93, 10.79, 3.22], [9.72, 8.83, 4.04], [3.35, 6.52, 9.66], [9.4, 8.8, 6.53], [11.25, 7.41, 5.33], [5.1, 2.72, 3.09], [1.63, 8.16, 9.41], [1.26, 0.63, 8.2], [9.97, 4.88, 8.2]], "Ta": [[4.77, 11.36, 10.73], [7.52, 0.44, 9.81], [9.2, 11.31, 5.14], [6.73, 10.51, 6.42], [0.16, 4.69, 6.08], [7.22, 1.5, 4.3], [3.44, 1.09, 1.58], [6.02, 2.72, 9.8], [3.02, 11.06, 6.28], [3.68, 4.09, 5.07], [5.96, 7.58, 2.52], [0.48, 8.25, 2.71], [6.37, 1.04, 1.37], [0.23, 1.16, 5.3], [7.1, 9.69, 0.24], [2.13, 2.75, 6.93], [4.86, 9.17, 4.64], [0.62, 5.59, 1.49], [4.8, 10.04, 1.85], [8.76, 2.78, 8.96], [0.41, 3.5, 3.52], [7.42, 10.32, 3.11], [3.07, 4.22, 2.2], [4.14, 8.57, 7.49], [9.62, 1.72, 2.89], [7.1, 1.7, 7.14], [3.22, 7.72, 2.53], [6.84, 7.76, 6.89], [4.62, 6.6, 5.19], [2.32, 10.48, 3.44], [4.55, 8.35, 11.05], [1.69, 5.9, 4.05], [2.33, 9.83, 0.51], [2.6, 1.83, 4.21], [7.28, 4.78, 7.65], [2.25, 8.39, 5.31], [4.89, 0.3, 3.98]], "Zr": [[9.9, 0.1, 7.82], [9.3, 3.11, 5.7], [10.65, 1.44, 10.74], [9.9, 5.76, 3.62], [2.44, 6.01, 7.12], [8.19, 5.13, 10.61]]}}, "density": {"method": "The volume that VASP's r²SCAN gave after the learned potential's quench.", "known_error": "Against 31 measured amorphous metals it was 3% high on average, and its root-mean-square error in a change was 9%.", "g_per_cm3": 12.1}, "resistivity": {"method": "Calculated by the Kubo–Greenwood formula, in r²SCAN without spin, by our plane-wave PAW DFT code, at 500 eV on a shifted 3×3×3 mesh. The formula's delta function is broadened to a half-width of 0.1 eV at 1/e of its height. The conductivity is averaged over the axes. The structure is VASP's relaxed one, with no thermal motion, so the temperature enters only by the Fermi function. Spin–orbit coupling, localisation beyond the cell, and a real sample's impurities, voids and surfaces are left out.", "known_error": "It narrowly missed our bar on 93 measured amorphous metals with under 40% of Mn, Fe and Co. It was about 10% low on average, and the root-mean-square error of the logarithm was 26% (32% among films), against 53% for one constant. By a split made afterwards, the 71 that are based on transition metals give 21% against 28%, with 83% of clearly different pairs in the right order, where our bar is 85%. All ten that measure over 300 µΩ cm came out at 0.4 to 0.7 of that. Only one of the 93 held nitrogen, and none was a boride or phosphide of an early transition metal.", "at_300_k_microohm_cm": 150.0, "at_other_broadenings_microohm_cm": {"0.05 eV": 155.0, "0.2 eV": 145.0, "0.4 eV": 146.0}, "notes_on_the_results": {"cautions": ["Among the checked alloys that were calculated at 100 to 200 µΩ cm, one constant did as well as this method (22%), so a small difference from another such alloy may not be real."]}}, "density_of_states": {"method": "Our sums over the same levels, in r²SCAN without spin, by our plane-wave PAW DFT code, each broadened by exp(−x²/s²) with s = 0.15 eV, and counting both spins.", "known_error": "It wasn't checked against measurements. A measured Sommerfeld coefficient is larger than the bare one, by the electrons' coupling to vibrations and spins.", "at_the_fermi_level_per_ev_and_atom": 0.62}, "notes_on_the_results": {"caution": ["Some or all of this alloy's cells have partly unmixed, into domains about as wide as a cell. So the values can depend on the cell's size, and needn't be a uniform glass's."]}, "run_times": ["r²SCAN ground state and Kubo–Greenwood sums in our DFT code (100 atoms): 360 s on 16 vCPUs (AMD EPYC)."]}